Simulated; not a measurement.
{"formula": "Hf2TiRu", "space_group": "P4/mmm", "property": "electric field gradients and quadrupole couplings", "method": {"name": "r²SCAN", "program": "dft", "known_error": "In our tests on 74 crystals, none a known magnet or with a U, 83 quadrupole couplings lay typically 10% from the measured ones, but small ones can be far off, and in four salts with nearly degenerate d orbitals Fe's Mössbauer splittings were mostly 1.6 to 3 times too large."}, "notes": ["The gradients are for atoms at rest. Vzz is the tensor's principal value of largest size. A coupling is the size of eQVzz/h, for the isotope's tabulated quadrupole moment Q (Stone, IAEA, INDC(NDS)-0833, 2021).", "Spin–orbit coupling is left out, which can move the gradients at and beside Hf. In our tests it moved some heavy elements' by next to nothing, and Bi's in Bi₂Se₃ by over half.", "The gradients are those of the magnetic state, whose order, uneven filling of the orbitals or slight distortion can give a site a gradient or an asymmetry that the structure's symmetry forbids. Where it makes a site's atoms differ, the largest is given. An NQR line leaves out the hyperfine field of that order, which would split it.", "The remaining notes are on the crystal's structure and ground state.", "r²SCAN can give a metal moments that are too large, or that the real one lacks, and can choose the wrong order."], "caution": "Some of these results are doubtful; see the notes after them.", "values": {"sites": {"Hf": {"Vzz_1e21_V_per_m2": -1.9, "asymmetry": 0.0, "isotope": "177Hf", "quadrupole_coupling_size_MHz": 155, "highest_NQR_line_MHz": 33.2}, "Ti": {"Vzz_1e21_V_per_m2": 2.66, "asymmetry": 0.0, "Vzz_axis": "along c", "isotope": "49Ti", "quadrupole_coupling_size_MHz": 15.9, "highest_NQR_line_MHz": 3.4}, "Ru": {"Vzz_1e21_V_per_m2": -4.2, "asymmetry": 0.0, "isotope": "101Ru", "quadrupole_coupling_size_MHz": 46.7, "highest_NQR_line_MHz": 14.0}}}, "structure": {"cell": {"a": 3.257, "c": 6.954}, "sites": [["Hf", "2g", 0, 0, 0.2695], ["Ti", "1c", 0.5, 0.5, 0], ["Ru", "1d", 0.5, 0.5, 0.5]], "relaxed_in": "r²SCAN", "starting_structure": "a calculated one from the Alexandria database"}, "ground_state": {"method": "r²SCAN", "program": "dft", "energy_above_hull_meV_per_atom": 57, "magnetic_order": "antiferromagnetic"}, "notes_on_the_results": {"notes": ["At Hf and Ru, a coarser mesh of k-points may change the gradient by up to a quarter, or by 0.04 × 10²¹ V/m² where it is small."]}, "run_times": {"this_property": ["r²SCAN single point with electric field gradients, 2 runs (8 atoms, spin-polarised): 38 s (1,200 k-points) and 47 s (2,700 k-points) on 16 vCPUs."]}}